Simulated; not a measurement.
{"formula": "PtS2", "space_group": "P-3m1", "property": "point defect", "of": {"defect": "Se on S's site"}, "method": {"name": "HSE06 supercell at one k-point, with the atoms held where r²SCAN+rVV10 left them after a search in PBEsol, and corrected for its size", "program": "VASP 6.6.1, with our DFT code for the band gap and the permittivities, and pydefect 0.10.1 for the correction", "known_error": "This sort of defect wasn't checked systematically, but donors' levels deeper than 0.1 eV were 0.3 eV from measured ones on average, and anion vacancies' 0.5 eV."}, "notes": ["Charges from +2 to −2 were calculated, in a supercell of 54 atoms whose images lie 10.7 Å apart. There, at one mean-value k-point, away from Γ, VASP relaxed twelve defect structures with PBEsol, and then, with r²SCAN+rVV10, the best at each charge that the defect held. A relaxation stops, often at its first step in the second functional, once it is predicted to gain under 4 meV more in the first or 8 meV in the second, and that gain is counted. One that runs out of steps may have up to 50 meV left. The size correction (after Kumagai and Oba) uses a static permittivity of 9.9 to 19.4 by axis.", "An electron that might trap itself beside it wasn't sought. Only the nearest neighbours are listed, so longer bonds may be left out."], "caution": "The crystal's structure or ground state is in some doubt; see the notes after the results.", "values": {"host_band_gap_eV": 1.22, "stable_charges": [0], "transition_levels": []}, "structure": {"cell": {"a": 3.552, "c": 5.127}, "sites": [["Pt", "1a", 0, 0, 0], ["S", "2d", "1/3", "2/3", 0.2391]], "relaxed_in": "r²SCAN+rVV10", "starting_structure": "a measured one from the Crystallography Open Database"}, "ground_state": {"method": "r²SCAN+rVV10", "program": "our DFT code", "energy_above_hull_meV_per_atom": 0, "magnetic_order": "none"}, "notes_on_the_results": {"notes": ["VASP then ran HSE06 on one of the defect's structures and on the perfect cell, with the atoms held. Those are the states that were stable in r²SCAN or might become so, and the hybrid hasn't tested any other charge. The valence-band top is the perfect cell's highest level, moved by r²SCAN's step from its k-point to the true top, and the gap of 1.2 eV is HSE06's by our DFT code. These values leave out spin–orbit coupling, which widens the ground state's gap by 0.05 eV.", "The defect is neutral at every Fermi level, with no level found in the gap. No positive state was found to be stable in the gap. No negative state was found to be stable in the gap.", "Counting from the valence-band top, the study from r²SCAN+rVV10's energies, in the same gap, has no level in the gap.", "At a charge of 0, it has 3 Pt at 2.49 Å, where S had 3 Pt at 2.39 Å.", "The remaining notes are on the crystal's structure and ground state.", "At its size, the gap in r²SCAN+rVV10 is typically 20 to 40% too narrow, by our tests, and can be under half the real one."]}, "run_times": {"this_property": ["Our DFT code, r²SCAN single point, 2 runs (3 atoms): 2 s (240 k-points) and 7 s (864 k-points) on 4 vCPUs (Intel Xeon).", "Our DFT code, r²SCAN single point with band energies, 4 runs (3 atoms): from 2 s (384 k-points, bands at 4 k-points) to 11 s (450 k-points, bands at 232 k-points) on 4 vCPUs, summing to 23 s.", "Our DFT code, HSE06 single point with band energies (3 atoms, 288 k-points, bands at 3 k-points): 16 s on 16 vCPUs (AMD EPYC).", "Our DFT code, HSE06 single point (3 atoms, 288 k-points): 7 s on 16 vCPUs (AMD EPYC).", "Our DFT code, r²SCAN DFPT Γ-point phonons, permittivity and Born charges with their ground state (3 atoms, 450 k-points, 576-point k-mesh for the field's response in a reduced basis): 79 s on 4 vCPUs (AMD EPYC).", "pydefect, finite-size charge corrections, 11 runs: 2 to 3 s each on 4 vCPUs (Intel Xeon), summing to 23 s.", "Its runs, timed or not, include those on the perfect crystal, and the semilocal search for the defect's structures."]}}